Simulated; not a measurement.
{"formula": "CaCuO2", "space_group": "Cmmm", "property": "surface energy and band edges", "of": {"face": "(0 0 1)", "termination": "half a plane of Ca, with CuO2 at 1.57 Å beneath it as cut"}, "method": {"name": "r²SCAN on a slab", "program": "dft", "known_error": "Magnets with a gap are untested, and on ten faces of other crystals ionisation energies were on average 0.8 eV too low in r²SCAN and 0.4 eV off in HSE06, and up to 1.7 and 1.1 too low."}, "notes": ["The slab was started in the crystal's magnetic order, and no other was tried at the face.", "The moments are sizes, for each element's outermost atoms, however deep those lie. Each is within a sphere whose radius is about 0.4 of its atom's shortest bond, so a change in that bond at the face changes the value by that alone.", "The cut leaves half of one plane on each side, and a face that ends in a whole plane can have very different values.", "The cut breaks 26.8 Ca–O (2.43 to 2.55 Å) bonds per nm², for the two new faces together.", "The slab's atoms weren't shaken in DFT, so any distortion that orders the orbitals at the face may have been missed. In our tests with a U on six faces whose ions have a choice of orbitals, shaking lowered two surface energies, by 12 and 23%.", "The slab is bare and stoichiometric. A learned potential (PET-OMat) chose its cut and starting positions, from which r²SCAN relaxed it, with its middle held. A reconstruction may have been missed.", "The remaining notes are on the crystal's structure and ground state.", "The crystal's relaxation began in space group P2_12_12 with 16 atoms in the primitive cell, and ended within 0.03 Å of the higher symmetry of space group Cmmm.", "A real form can lie above another if it is made at high pressure or temperature. DFT can also misrank two forms, as r²SCAN puts rutile above anatase, and hcp Co above bcc.", "r²SCAN can choose the wrong magnetic order, or give one to a crystal that really has none."], "caution": "Some of these results are doubtful; see the notes after them.", "structure": {"cell": {"a": 5.408, "b": 11.029, "c": 3.143}, "sites": [["Ca", "4i", 0, 0.1357, 0], ["Cu", "4j", 0, 0.3775, 0.5], ["O", "4f", 0.25, 0.25, 0.5], ["O", "4h", 0.2461, 0, 0.5]], "relaxed_in": "r²SCAN", "starting_structure": "a calculated one from the Materials Project", "slab": {"atoms": 96, "thickness_A": 18.9, "surface_cell": {"a": 5.41, "b": 11.03, "gamma": 90.0}}}, "values": {"surface_energy_J_per_m2": 1.05, "ionisation_energy_eV": 1.19, "electron_affinity_eV": 0.31, "tensile_surface_stress_averaged_over_directions_N_per_m": -1.8, "outer_atoms_move_out_from_slab_middle_A": {"Ca": -0.39}, "moment_within_spheres_of_topmost_atoms_μB": {"Cu": 0.53}, "their_moment_within_spheres_in_the_crystal_μB": {"Cu": 0.52}}, "ground_state": {"method": "r²SCAN", "program": "dft", "energy_above_hull_meV_per_atom": 57, "magnetic_order": "antiferromagnetic"}, "notes_on_the_results": {"notes": ["The ionisation energy lies outside the usual range, so it may be wrong.", "A calculation of the band edges in HSE06 failed.", "The surface stress isn't converged with thickness: a thinner slab gives -3.2 N/m.", "The remaining notes are on the crystal's structure and ground state.", "Another structure of this formula, one from the Materials Project in space group P4/mmm, lies 49 meV per atom below the crystal.", "Without a U, the gap in r²SCAN of a compound with moments on an open d shell can be several times too narrow."]}, "run_times": {"this_property": ["The learned potential PET-OMat, first guess at the structure, which DFT may not use (32 atoms): 9 s on 4 vCPUs (Intel Xeon).", "The learned potential PET-OMat, screening and relaxations of candidate slabs, 6 runs: from 7 s (at most 96 atoms) to 6.9 min (at most 96 atoms, 8 faces) on 16 vCPUs, summing to 18 min.", "r²SCAN single point, 6 runs (spin-polarised, cell with vacuum): from 4.2 min (192 atoms, 9 k-points) to 25 min (192 atoms, 27 k-points) on 32 vCPUs, summing to 69 min.", "r²SCAN single point, 10 runs (spin-polarised): from 17 s (32 atoms, 108 k-points) to 4.4 min (192 atoms, 9 k-points, cell with vacuum) on 16 vCPUs (AMD EPYC), summing to 14 min.", "r²SCAN relaxation in a fixed cell, 7 runs (spin-polarised, cell with vacuum): from 45 s (64 atoms, 10 k-points, 5 steps) to 11 min (128 atoms, 8 k-points, 6 steps) on 16 vCPUs (AMD EPYC), summing to 37 min.", "r²SCAN relaxation in a fixed cell, 2 runs (12 k-points, spin-polarised, cell with vacuum, 5 steps): 6.5 min (128 atoms) and 12 min (192 atoms) on 32 vCPUs (AMD EPYC).", "r²SCAN single point with band energies, 2 runs (192 atoms, spin-polarised, cell with vacuum): 14 min (9 k-points, bands at 14 k-points) and 44 min (27 k-points, bands at 10 k-points) on 32 vCPUs.", "r²SCAN single point with band energies, 2 runs (spin-polarised, cell with vacuum): 3.4 min (96 atoms, 18 k-points, bands at 18 k-points) and 12 min (192 atoms, 9 k-points, bands at 14 k-points) on 16 vCPUs (AMD EPYC).", "r²SCAN single point with band energies, 2 runs (16 atoms, bands at 1 k-point, spin-polarised): 10 s (48 k-points) and 16 s (135 k-points) on 4 vCPUs (AMD EPYC).", "HSE06 single point with band energies (16 atoms, 48 k-points, bands at 6 k-points, spin-polarised): 42 s on 16 vCPUs (AMD EPYC).", "HSE06 single point, unfinished (64 atoms, 6 k-points, spin-polarised, cell with vacuum): 13 h on 16 vCPUs (AMD EPYC).", "r²SCAN relaxation in a fixed cell, unfinished (128 atoms, 8 k-points, spin-polarised, cell with vacuum): 11 h on 16 vCPUs (AMD EPYC).", "Together these used 472 vCPU-hours.", "These runs were for 5 cuts of its faces together."]}}